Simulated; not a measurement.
{"formula": "Sc4Rh3Ir", "space_group": "I4/mmm", "property": "relaxed structure and formation energy", "method": {"name": "r²SCAN", "program": "dft", "known_error": "On alloys and other crystals with few anions or none in our tests, it missed measured formation enthalpies by 0.05 eV per atom and volumes by 1.5% on average. Its competing phases and elements may have used any of our builds. Put on one zero, their energies agreed within 0.13 meV per atom in nine of ten, but about one magnetic run in fifty ended in another state."}, "notes": ["A learned potential took the relaxation's first steps, and DFT finished it. No distortion of lower symmetry was looked for, except any that an order of spins or orbitals brings, so the crystal may be unstable against one.", "The values with spin–orbit coupling rest on a further run, with no atom moved. All the others leave it out.", "The hull is built from a list of measured and predicted phases of these elements, in the same method. Most of those were relaxed by a learned potential and then loosely by DFT, which in a few left the potential's cell as it was.", "In our tests the cohesive energies of 22 transition metals missed by 0.4 eV per atom on average, and a compound carries its elements' errors in proportion.", "The states at the Fermi level are averaged over about 0.1 eV.", "A label such as Rh1 counts that element's sites, in the structure's order.", "The formation energy is relative to hcp Sc (ferromagnetic in r²SCAN, unlike the real metal; the moments lower that metal by about 40 meV per Sc atom), fcc Rh and fcc Ir.", "Our list of phases has no other structure of this formula, so none was compared."], "values": {"formation_energy_eV_per_atom": -1.092, "energy_above_hull_meV_per_atom": 1, "cohesive_energy_eV_per_atom": 6.04, "band_gap_eV": 0.0, "states_at_fermi_level_per_eV_per_atom": 0.27, "unenhanced_sommerfeld_coefficient_mJ_per_K2_per_mol_of_atoms": 0.64, "density_g_per_cm3": 8.54, "volume_Å3_per_atom": 16.55, "magnetic_order": "none", "formation_energy_with_spin_orbit_eV_per_atom": -1.085, "band_gap_with_spin_orbit_eV": 0.0, "states_at_fermi_level_with_spin_orbit_per_eV_per_atom": 0.27, "dimensions_of_bonding": 3, "is_polar": false, "nearest_neighbours_Å": {"Sc–Ir": 2.78, "Sc–Rh": 2.78}, "neighbours": {"Sc": "6 Rh at 2.78 Å, 2 Ir at 2.78 Å and 6 Sc at 3.21 Å", "Rh1": "8 Sc at 2.78 Å, 2 Rh at 3.21 Å and 4 Ir at 3.21 Å", "Rh2": "8 Sc at 2.78 Å, 5 Rh at 3.21 Å and 1 Ir at 3.21 Å", "Ir": "8 Sc at 2.78 Å and 6 Rh at 3.21 Å"}, "lowest_mixture_of_other_formulas": [{"formula": "ScRh", "space_group": "Pm-3m", "share_of_atoms": 0.5, "formation_energy_eV_per_atom": -1.075, "structure_is_from": "the Materials Project"}, {"formula": "Sc2RhIr", "space_group": "Fm-3m", "share_of_atoms": 0.5, "formation_energy_eV_per_atom": -1.112, "structure_is_from": "the Materials Project"}], "energy_above_that_mixture_meV_per_atom": 1}, "structure": {"cell": {"a": 4.541, "c": 12.839}, "sites": [["Sc", "8g", 0, 0.5, 0.1248], ["Rh", "2a", 0, 0, 0], ["Rh", "4e", 0, 0, 0.2497], ["Ir", "2b", 0, 0, 0.5]], "relaxed_in": "r²SCAN", "before_relaxation": {"source": "a calculated one from the Alexandria database", "space_group": "I4/mmm", "cell": {"a": 4.564, "c": 12.932}, "sites": [["Sc", "8g", 0, 0.5, 0.1247], ["Rh", "2a", 0, 0, 0], ["Rh", "4e", 0, 0, 0.2498], ["Ir", "2b", 0, 0, 0.5]]}}, "notes_on_the_results": {"notes": ["The relaxed crystal is itself among the listed phases, one from Alexandria.", "No lower state came from starting with parallel or opposed spins.", "Its electrons could fill whole bands, but these overlap the next by at least 0.73 eV."]}, "run_times": {"relaxation_and_ground_state": ["The learned potential PET-MAD, first guess at the structure, which DFT may not use (8 atoms): 13 s on 4 vCPUs (AMD EPYC).", "r²SCAN single point, 9 runs: from 6 s (8 atoms, 243 k-points, light settings) to 27 s (16 atoms, 128 k-points, spin-polarised, light settings) on 4 vCPUs (AMD EPYC), summing to 1.8 min.", "r²SCAN single point, 2 runs (16 atoms, spin-polarised, light settings): 12 s (128 k-points) and 16 s (144 k-points) on 16 vCPUs (AMD EPYC).", "r²SCAN relaxation (8 atoms, 256 k-points, 5 steps): 15 s on 4 vCPUs (AMD EPYC).", "r²SCAN single point with band energies (8 atoms, 400 k-points, bands at 153 k-points): 20 s on 4 vCPUs (AMD EPYC).", "r²SCAN single point with density of states (8 atoms, 147 k-points, 1,176-point k-mesh for the density of states): 14 s on 4 vCPUs (AMD EPYC).", "r²SCAN+SOC single point with density of states (8 atoms, 147 k-points, 1,176-point k-mesh for the density of states): 13 s on 16 vCPUs (AMD EPYC).", "Together these used 22 vCPU-minutes."]}}